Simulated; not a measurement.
{"material": "amorphous SiO₂/largely crystalline HfO₂ with an oxide layer of 75% P and 25% Ti", "family": "dipole layers between amorphous silica and largely crystalline hafnia", "design": {"dopant": "P", "codopant": "Ti", "share": 25}, "added_cations_1e14_per_cm2": {"P": 5.44, "Ti": 1.81}, "method": "Learned potentials made this structure. NEP89 quenched the two films, and PET-MAD relaxed them, and then, with every mass set to 25 u, melted the middle of the stack at 5000 K, held it at 3200 K for 4.5 ps, cooled it to 1400 K in 9 ps and then to 100 K, and relaxed it. r²SCAN in our DFT code at 500 eV (PAW, Γ point, dipole correction) then relaxed it for up to 12 steps, towards 0.12 eV/Å. Atoms tagged 0 stayed where the potentials put them, and those tagged 2 moved as one body. The undoped stacks' and crystalline oxides' values were calculated beforehand in our DFT code, with the same PAW files. A threshold shift is the vacuum step of a blank, which is the same stack with a layer of HfO₂, less this stack's. Each film's order is measured by the strongest Bragg peak of its outermost 12 cations, which is 1 in a perfect crystal. With only that many atoms, even a glass has a sizeable peak by chance. They are mostly atoms that are held during the melt, so either film can be less ordered nearer the layer. A cell counts only if a chain of bonds to oxygen joins the silica to the hafnia. By our own rule, a bond is within 1.25 times the sum of two covalent radii, or 3.1 Å for Ag, Cd, Hg, Tl, Pb, Bi and Po. This test wasn't applied to the blank's cells, or to those of the check against measurements. In trials with P alone, no chain of bonds joined the silica to the hafnia in 3 of 16 cells. The shift of such a cell is that of two separate faces with the oxide between them, and not of a bonded gate stack.", "check_against_measurements": {"summary": "This method missed its check against measured shifts twice. At first, against the stack with no layer, only three of La, Al, Y, Mg and Sc had the right sign, where four were asked. The blank was brought in after that, and Ti, Ta, Sr and three lanthanides were tried, the last with Y standing in for them in the melt. Differences between layers were then 0.32 V off (root mean square), where 0.25 was allowed and predicting no change gives 0.44. Against the blank, ten of the 11 shifts were too negative, and two of the three measured as positive weren't reproduced. The most negative shift was about twice the largest reported for it, and for the four new elements with negative measured shifts, differences were no better than predicting none. So the check supports a large change's direction, and not its size. Most measured doses are unknown, and two values are inferred from abstracts. The other elements, and the gap, thickness and energy, are unchecked.", "properties": {"threshold shift": {"bar": "missed, with differences between layers 0.32 V off, where 0.25 was allowed and predicting no change gives 0.44, and two of three measured positive shifts not reproduced", "least_change_taken_as_resolved": "0.75 V"}}}, "limits": "There is no silicon channel, gate metal or fixed charge, and the layer was put at the interface by hand. The potentials have no explicit long-range electrostatics. PET-MAD's energies favour large dipoles more than r²SCAN's do, so it probably exaggerates differences between layers. The slab's free faces can set its gap. The melt's height is fixed by an assumed volume for each oxide, which the added thickness mostly repeats.", "zero_of_the_shifts": "The blank only adds HfO₂ to HfO₂, which should shift nothing, yet its vacuum step lies 0.26 ± 0.05 V from that of the stack with no layer, for an unknown cause. So the zero of these shifts is unsure by about that much, and those from the blank were mostly more negative than the measured ones.", "cells": 112, "threshold_shift_V": {"mean": -0.419, "standard_error": 0.09}, "added_thickness_angstrom": {"mean": 3.597, "standard_error": 0.032}, "slab_gap_r2SCAN_plus_HSE06_opening_eV": {"mean": 4.066, "standard_error": 0.063}, "energy_per_cation_from_crystalline_oxide_eV": {"mean": -0.525, "standard_error": 0.032}, "single_cells_shifts_V": [-0.21, -0.74, -1.13, 0.39, -0.56, -1.65, -0.15, 0.85, -1.52, -1.14, -1.79, -0.6, -0.59, -0.66, -0.35, -1.04, -2.15, 0.09, -0.76, 0.59, -1.25, -0.06, -0.34, -0.31, 0.19, -2.17, -0.71, -0.03, 0.24, -0.48, -1.07, 1.57, -0.43, -1.08, -1.06, -0.95, -0.96, -1.29, 0.52, 1.15, -0.35, 0.37, -0.43, 0.44, 0.24, 0.16, -0.22, -1.4, 1.29, 0.24, -1.46, -2.11, -0.43, 0.39, -0.82, 0.56, 0.13, -0.64, 1.2, 0.41, -0.46, 0.96, -0.62, -1.04, 0.46, -1.06, -1.45, -0.61, 0.3, -1.16, -0.83, -0.39, -0.48, 0.22, -0.77, -1.36, -1.48, 0.06, -2.51, -2.89, -0.94, -1.4, 1.28, 0.02, -1.12, -0.29, 0.01, -1.52, 1.59, -0.45, 1.01, 0.05, 0.74, 1.7, -0.03, -0.69, -2.63, -1.17, -1.05, -1.06, -0.58, 1.58, -1.51, 0.05, 1.28, -1.64, 0.75, -0.22, 0.19, 0.12, -0.47, -1.38], "report": "Means over 112 cells, each ± its standard error. Learned potentials melted, quenched and relaxed them, and r²SCAN relaxed their middles further.\nLeft out: 12 because no chain of bonds joined the silica to the hafnia; 3 because the gap was under 0.2 eV; 1 because an atom of the melt reached an outer face.\nThreshold shift from the blank: −0.42 ± 0.09 V. Single cells scatter by 0.95 V, with quartiles of −1.07, −0.45 and +0.20 V.\nThat is a dipole of −0.15 ± 0.03 D for each added cation, counted positive where the hafnia's side is positive.\nFrom the stack with no layer, the shift would be −0.18 ± 0.09 V. The check against measurements didn't settle which zero is better.\nFormal ionic charges on the same atoms, with no electronic screening, would give −0.89 ± 0.30 V from the blank.\nIn 3 of the cells, HSE06 at fixed atoms moves the shift by −0.05 ± 0.02 V. That isn't included.\nNo measured shift was compared for P.\nMeasured with Ti alone, in other stacks: about +0.25 V for 1 nm of its oxide (Maeng et al., Applied Physics Letters 96, 082905, 2010).\nP: effective coordination number 3.9, with P–O bonds of 1.54 Å. Of its oxygens, 16% also bind Si and 58% Hf. Its depths have a standard deviation of 1.9 Å.\nTi: effective coordination number 4.3, with Ti–O bonds of 1.86 Å. Of its oxygens, 21% also bind Si and 39% Hf. Its depths have a standard deviation of 1.9 Å.\nAgainst the stack with no layer, Si–O–Si bridges change by +1.0 ± 0.2 a cell, and oxygens on just one Si by −1.8 ± 0.3. Against the blank, whose HfO₂ itself opens about two bridges, they change by +3.0 ± 0.2 and −5.9 ± 0.3.\nIn 32 of the 112 cells in the mean, cutting 3 bonds or fewer would part the two films. The other 80 have a mean shift of −0.44 ± 0.11 V.\nThe outermost cations' strongest Bragg peak has a median of 1.00 in the hafnia and 0.57 in the silica.\nThickness added to the stack with no layer: +3.60 ± 0.03 Å. The melt was held 3.41 Å taller, by an assumed 47.0 Å³ for each added cation with its oxygen, so this thickness mostly repeats an input.\nGap of the whole slab: 4.07 ± 0.06 eV, against 5.10 in the blank. It is r²SCAN's mean of 2.82 eV, plus the 1.24 eV that HSE06 adds in 3 of the cells.\nIn r²SCAN the highest filled state lies 95% on O, with 38% in the two unmelted outer layers. In r²SCAN the lowest empty state lies 74% on Ti, 21% on O, with 3% in the two unmelted outer layers. A state's shares are as our DFT code divides it among the atoms, and another division would give other shares.\nEnergy to take in a cation from P₂O₅ (space group 62, relaxed in r²SCAN in VASP) and TiO₂ (space group 136, relaxed in r²SCAN in VASP): −0.53 ± 0.03 eV. It includes what the fast quench leaves in the glass.\nIn trials with P alone, no chain of bonds joined the silica to the hafnia in 3 of 16 cells. The shift of such a cell is that of two separate faces with the oxide between them, and not of a bonded gate stack.\nr²SCAN's root mean square force on the melted atoms was 0.22 eV/Å before it relaxed them. The largest force left in a cell has a median of 0.10 eV/Å, and is at most 1.59.", "run_times": ["melt and quench of 2 cells with the learned potential PET-MAD, 64 runs (171 atoms): 2,286 to 6,537 s each on 4 vCPUs (AMD EPYC, Intel Xeon).", "r²SCAN relaxation in our DFT code, 127 runs (171 atoms): 95 to 1,172 s each on 16 vCPUs (AMD EPYC, Intel Xeon).", "HSE06 single point in our DFT code, 3 runs (171 atoms): 509 to 821 s each on 16 vCPUs (AMD EPYC, Intel Xeon)."]}